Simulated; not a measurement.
{"formula": "Ba5O(PO4)3", "space_group": "P6_3/m", "property": "band gap", "method": {"name": "HSE06, without phonons or spin–orbit coupling", "program": "dft", "known_error": "We have no test on such magnets, and in our tests on 44 magnetic insulators of 3d metals HSE06 missed the measured gap by 0.7 eV on average."}, "notes": ["The remaining notes are on the crystal's structure and ground state.", "r²SCAN can choose the wrong magnetic order, or give one to a crystal that really has none."], "structure": {"cell": {"a": 10.25, "c": 7.747}, "sites": [["Ba", "4f", "1/3", "2/3", 0.0007], ["Ba", "6h", 0.02, 0.2662, 0.25], ["P", "6h", 0.4032, 0.367, 0.25], ["O", "2a", 0, 0, 0.25], ["O", "6h", 0.1356, 0.6564, 0.25], ["O", "6h", 0.5445, 0.1223, 0.25], ["O", "12i", 0.0832, 0.349, 0.5877]], "relaxed_in": "r²SCAN", "starting_structure": "a calculated one from the Alexandria database"}, "values": {"band_gap_eV": 3.1, "gap_type": "indirect", "valence_top_at": "M", "conduction_bottom_at": "A", "least_direct_gap_eV": 3.17, "least_direct_gap_at": "A"}, "ground_state": {"method": "r²SCAN", "program": "dft", "energy_above_hull_meV_per_atom": 47, "band_gap_eV": 1.56, "magnetic_order": "antiferromagnetic"}, "notes_on_the_results": {"notes": ["The remaining notes are on the crystal's structure and ground state.", "In rougher runs, whose k-points may differ, another magnetic order lies only 2.7 meV per magnetic atom above the one that is given, and has a gap in r²SCAN that is about 0.3 eV narrower."]}, "run_times": {"this_property": ["HSE06 single point with band energies (42 atoms, 12 k-points, bands at 4 k-points, spin-polarised): 1.7 min on 32 vCPUs (AMD EPYC)."]}}